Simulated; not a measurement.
{"fragment": "SiH2Cl2", "formula": "SiH2Cl2", "covered_by": "F*, 20 in the cell, or 14.8 a nm²", "face": "Mo₃Si(110)", "about": "Part of a network of reactions for the thermal atomic layer deposition of Mo3Si on itself. The slab was cut from the crystal at rev-vdW-DF2's lattice (a = 4.891 Å), and is 6.7 Å thick, with its lowest 44% of atoms held and Si outermost. In rev-vdW-DF2 it had the lowest surface energy of 15 endings of 5 low-index faces that aren't polar, each in its smallest cell, at chemical potentials midway between those of the film's equilibria with its two neighbouring solids. In rev-vdW-DF2's tests of this slab with Cl, CO and an adatom, a finer k-mesh than the energies' moved an energy of adsorption by up to 0.008 eV (0.5%), a wider cell (where the site was the same) by 0.005 eV (0.3%), and more held layers by 0.05 eV (3.1%), where the percentages are of those energies' mean size.", "method": "Plane-wave PAW DFT in our DFT code. rev-vdW-DF2 made the structures and vibrations, from starts that learned potentials proposed, and r²SCAN+rVV10, optB88-vdW and RPBE are single points on those structures. optB88-vdW is close kin to rev-vdW-DF2, so their agreement shows little. RPBE has no dispersion, so it binds large fragments too weakly, to the slab and to each other. A star marks what is adsorbed. Energies are electronic, with no zero-point energy unless they say so. PET-MAD ran with D3 dispersion. The slab is Mo48Si24, with its lowest 32 atoms held, in a cell of 1.35 nm² by 25 Å, with a dipole correction. Its k-mesh is 2×2 shifted for structures and 3×3 shifted for energies, which are extrapolated from a Gaussian smearing of 0.2 eV. Each energy had a search for lower electronic states. rev-vdW-DF2's also tested for a magnet, and the other methods have spin only where it found one. In a bond or a structure the slab's atoms are marked (s) and the layer's (l), and z is from the slab's highest atom under the layer alone. Atoms count as bonded within 1.22 times the sum of their covalent radii plus 0.1 Å, and hollows of different stacking aren't told apart. Wavenumbers are with the slab held still, so by the reduced mass the stretch of a bond to one of its atoms is too low, by up to about half where that atom is much the lighter. The layer is held still too, so the stretch of a heavy atom's bond to one of its light atoms can be several times too low. The layer's copies are spectators, and whatever the equation names is added to them. Every structure has that same count, which stay whole on the slab but are arranged anew, and its energy is taken against the layer alone, as its own search arranged it, which needn't be the lowest way. What is added can squeeze the spectators into the rest of a small cell, which can cost more than on a wide face at this coverage. Only a metal atom that is added, bare or in a complex, may bond to spectators, and not if one of its ligands is their like. Any other bond to one counts as another species, and so as another step. Whether such a layer would form, or last at a process's temperature, isn't tested here.", "the_layer_alone_in_rev-vdW-DF2": {"copies_by_their_bonds": {"F to 1 Mo and 1 Si": 13, "F to 1 Si": 7}, "it_rebuilds_the_face": "It moves atoms of the slab by up to about 1.2 Å."}, "known_errors": ["Against 9 binding energies of H, O and small molecules on Ru, Rh and Ir, derived from measurements, the mean absolute error was 0.33 eV (29% of the mean size) in rev-vdW-DF2, 0.49 (43%) in r²SCAN+rVV10, 0.33 (29%) in optB88-vdW and 0.29 (25%) in RPBE. In rev-vdW-DF2, all of them were too strong. RPBE's error is mostly that of NH₃ and two alkanes, which it binds too weakly or not at all. In rev-vdW-DF2, 7 differences between them of over 0.2 eV (0.61 on average) were 25% off, and 100% had the right sign. So rev-vdW-DF2 missed our pass mark (0.2 eV and 25%, with differences under 50% off and 85% right in sign). Trends between faces are barely tested. No measured case had a halogen, a precursor or a large ligand, or was on Mo or a compound.", "That check is of clean faces. Among spectators only two values were checked, water's binding among O on Ru and CO's barrier to burning among O on Rh (with 0.44 of a layer, against the measured 0.5), and the mean absolute error was 0.18 eV (20% of the mean size) in rev-vdW-DF2, 0.33 (37%) in r²SCAN+rVV10, 0.18 (21%) in optB88-vdW and 0.27 (30%) in RPBE. These are too few for a pass.", "A lower arrangement may exist. A fragment that is no step's reactant has seldom had such a start.", "Of 161 random states and tops on covered faces, a search twice as long from another seed found one lower by over 0.1 eV for 29 (18%), by 1.12 eV at most, and only a higher one for 25. It found one for 1 of the 2 that had none.", "In 14 random cases with no spin in the narrower cells, VASP's r²SCAN+rVV10 gave the saddles' heights over their two ends within 0.008 eV of this program's on average (1.0% of their mean size), and 0.04 eV at worst."], "search": "The learned potential PET-MAD relaxed 112 starts, and then 144 changes to the lowest. The starts brought the free molecule down onto the layer or into a hole in it, or took its poses from the clean face, so a lower form may lie behind a barrier. Some were set aside, as it broke up (21 starts); one of the slab's atoms left its site (6 starts). Another learned potential relaxed the lowest again. DFT relaxed 6 of the proposed structures.", "reaction": "SiH2Cl2(g) → SiH2Cl2*", "its_energy_eV": {"covered": {"rev-vdW-DF2": -0.32, "r²SCAN+rVV10": -0.35, "optB88-vdW": -0.46, "RPBE": 0.12, "range": "0.58 eV, 186% of their mean size (0.14 eV without RPBE)", "signs": "differ, but only by RPBE's"}, "clean": {"rev-vdW-DF2": -1.57, "r²SCAN+rVV10": -1.67, "optB88-vdW": -1.44, "RPBE": -0.77}}, "rise_from_the_clean_face_eV": {"rev-vdW-DF2": 1.25, "r²SCAN+rVV10": 1.32, "optB88-vdW": 0.98, "RPBE": 0.88, "range": "0.44 eV, 40% of their mean size (0.34 eV without RPBE)", "signs": "agree"}, "in_rev-vdW-DF2": {"bonded": "it lies clear of the slab", "bonded_on_the_clean_face": "Si to 2 Mo and 2 Si; H to 1 Mo (×2)", "bonds_to_the_slab_Å": "none, and the nearest contact is 3.92 Å", "own_bonds_Å": {"Cl1–Si2": 2.06, "Si2–H3": 1.48, "Si2–H4": 1.48, "Si2–Cl5": 2.06}, "bader_charge_e": 0.03, "bader_charges_e": {"Cl1": -0.73, "Si2": 2.75, "H3": -0.63, "H4": -0.62, "Cl5": -0.73}, "work_function_eV": {"the_layer_alone": 6.33, "with_it": 6.16}, "wavenumbers_cm-1": "9 22 31 47 53 73 177 498 550 582 685 837 929 2207 2227", "to_the_nearest_spectators_Å": ["H4–F(l) 2.78", "H4–F(l) 3.23", "Cl1–F(l) 3.30"], "structure_Å": "Cl1 0.00 0.00 3.21; Si2 1.97 0.02 3.82; H3 2.00 0.34 5.27; H4 2.72 0.98 2.98; Cl5 2.78 -1.86 3.56; F(l) 1.69 2.75 1.11; F(l) 5.42 0.48 1.28; F(l) 0.93 0.66 0.12"}, "notes": ["SiH2Cl2* is bound differently on the clean face (Si to 2 Mo and 2 Si; H to 1 Mo (×2)), so the two faces' values are of unlike states."], "doubts": ["Some of these results are doubtful; see the notes after them."], "notes_on_the_results": {"doubts": ["SiH2Cl2*, with the layer, moves an atom of the slab by about 1.17 Å, so it doesn't simply lie on the face as that was cut.", "On PET-MAD 25 of 112 starts of SiH2Cl2* broke up, so it may split where it reaches the slab, as most of those starts put it in a ready hole in the layer. Its state is only the lowest that stayed whole.", "In rev-vdW-DF2 2 of 3 starts of SiH2Cl2* on the clean face didn't stay as they were. The lowest of those became SiHCl2* + H*, 0.31 eV above the given state, which may be short-lived."]}, "run_times": ["a search for a fragment's layers with the learned potential PET-MAD (104 atoms): 5,550 s on 16 vCPUs (AMD EPYC).", "anneals by molecular dynamics, and relaxations with a learned potential, and not DFT (92 atoms): 136 s on one shared H100.", "relaxations with a learned potential, and not DFT, 2 runs (92 to 97 atoms): 2 to 3 s each on one shared H100.", "rev-vdW-DF2 relaxation of a slab in our DFT code, 11 runs (92 to 97 atoms): 102 to 464 s each on 16 vCPUs (AMD EPYC, Intel Xeon).", "rev-vdW-DF2 single point on a slab in our DFT code, with a search for lower electronic states, 6 runs (92 to 97 atoms): 43 to 447 s each on 16 vCPUs (AMD EPYC, Intel Xeon).", "a search for a fragment's poses with the learned potential PET-MAD (77 atoms): 263 s on 16 vCPUs (AMD EPYC).", "a search for a fragment's poses among spectators with the learned potential PET-MAD (97 atoms): 1,131 s on 16 vCPUs (AMD EPYC).", "r²SCAN+rVV10 single point on a slab in our DFT code, with a search for lower electronic states, 3 runs (92 to 97 atoms): 145 to 202 s each on 16 vCPUs (AMD EPYC).", "optB88-vdW single point on a slab in our DFT code, with a search for lower electronic states, 3 runs (92 to 97 atoms): 51 to 208 s each on 16 vCPUs (AMD EPYC, Intel Xeon).", "RPBE single point on a slab in our DFT code, with a search for lower electronic states, 3 runs (92 to 97 atoms): 47 to 140 s each on 16 vCPUs (AMD EPYC, Intel Xeon).", "rev-vdW-DF2 force constants of an adsorbate by finite differences in our DFT code (97 atoms): 621 s on 16 vCPUs (AMD EPYC)."]}